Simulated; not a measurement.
{"formula": "LiV2O3(PO4)", "space_group": "P2_1", "property": "relaxed structure and formation energy", "method": {"name": "r²SCAN+U (U = 1 eV on V)", "program": "dft", "known_error": "On oxides and halides with a U in our tests, it missed measured formation enthalpies by 0.03 eV per atom and volumes by 1% on average. Its competing phases and elements may have used any of our builds. Put on one zero, their energies agreed within 0.13 meV per atom in nine of ten, but about one magnetic run in fifty ended in another state."}, "notes": ["A learned potential took the relaxation's first steps, and DFT finished it. No distortion of lower symmetry was looked for, except any that an order of spins or orbitals brings, so the crystal may be unstable against one.", "The hull is built from a list of measured and predicted phases of these elements, in the same method. Most of those were relaxed by a learned potential and then loosely by DFT, which in a few left the potential's cell as it was.", "The energies of the metals with a U, and of O₂, F₂ and Cl₂, each have a shift that is fitted to measured formation enthalpies.", "A label such as V1 counts that element's sites, in the structure's order.", "The formation energy is relative to bcc Li, V's fitted energy, black P (measured enthalpies usually start from red P or else from white P, which lies higher) and O₂'s fitted energy.", "In our tests on six oxides and oxyhalides of Ti or V with one d electron, the gap in r²SCAN with a U was 0.1 to 0.7 eV too narrow in three, but about 0.8 too wide in the three whose measured gaps are only 0.1 to 0.2 eV.", "r²SCAN+U can choose the wrong magnetic order, or give one to a crystal that really has none.", "A U can give moments to a compound with one d electron that really has none, as it does the metal SrVO₃, and VO₂, whose ions really pair."], "caution": "Some of these results are doubtful; see the notes after them.", "structure": {"cell": {"a": 4.9, "b": 9.771, "c": 4.929, "beta": 97.78}, "sites": [["Li", "2a", 0.1786, 0, 0.0395], ["V", "2a", 0.3484, 0.7158, 0.8594], ["V", "2a", 0.3758, 0.5241, 0.3738], ["P", "2a", 0.089, 0.2687, 0.6836], ["O", "2a", 0.0759, 0.8149, 0.0921], ["O", "2a", 0.0896, 0.6724, 0.5203], ["O", "2a", 0.1593, 0.394, 0.524], ["O", "2a", 0.1993, 0.5646, 0.0527], ["O", "2a", 0.3497, 0.1872, 0.8059], ["O", "2a", 0.4178, 0.8806, 0.7668], ["O", "2a", 0.4409, 0.0907, 0.3122]], "relaxed_in": "r²SCAN+U (U = 1 eV on V)", "before_relaxation": {"source": "a calculated one from the Alexandria database", "space_group": "P2_1", "cell": {"a": 4.96, "b": 9.867, "c": 5.031, "beta": 97.65}, "sites": [["Li", "2a", 0.1811, 0, 0.0349], ["V", "2a", 0.3394, 0.7151, 0.864], ["V", "2a", 0.3847, 0.526, 0.3746], ["P", "2a", 0.0934, 0.2688, 0.6803], ["O", "2a", 0.0684, 0.8155, 0.0963], ["O", "2a", 0.0883, 0.6734, 0.52], ["O", "2a", 0.1677, 0.3924, 0.5222], ["O", "2a", 0.1971, 0.5656, 0.0514], ["O", "2a", 0.3519, 0.1858, 0.8018], ["O", "2a", 0.4096, 0.8842, 0.773], ["O", "2a", 0.4415, 0.0915, 0.3093]]}}, "values": {"formation_energy_eV_per_atom": -2.486, "energy_above_hull_meV_per_atom": 65, "band_gap_eV": 1.07, "gap_is_direct": false, "least_direct_gap_eV": 1.1, "density_g_per_cm3": 3.58, "volume_Å3_per_atom": 10.63, "magnetic_order": "ferromagnetic", "kind_of_order_is_decided_in_this_method": false, "net_moment_μB_per_formula_unit": 2.0, "dimensions_of_bonding": 3, "is_polar": true, "nearest_neighbours_Å": {"P–O": 1.52, "V–O": 1.72, "Li–O": 1.9}, "neighbours": {"Li": "5 O (3 at 1.90 to 1.95 and 2 at 2.23 to 2.37 Å)", "V1": "6 O at 1.72 to 2.11 Å [VO₆ octahedron, uneven bonds, angles 77 to 111°]", "V2": "6 O (4 at 1.74 to 1.91 and 2 at 2.20 to 2.34 Å)", "P": "4 O (2 at 1.52 and 2 at 1.56 Å)", "O1": "1 P at 1.52 Å, 1 Li at 1.90 Å and 1 V at 2.11 Å", "O2": "1 P at 1.56 Å and 2 V at 2.00 and 2.20 Å", "O3": "1 P at 1.52 Å and 1 V at 1.87 Å (P–O–V 159°)", "O4": "2 V at 1.74 and 1.95 Å and 1 Li at 1.95 Å", "O5": "1 P at 1.56 Å, 2 V at 2.08 and 2.34 Å and 1 Li at 2.37 Å", "O6": "2 V at 1.72 and 1.91 Å (156° apart) and 1 Li at 2.23 Å", "O7": "2 V at 1.80 and 1.87 Å and 1 Li at 1.94 Å"}, "shortest_distances_of_other_pairs_Å": {"V–V": 3.06, "Li–V": 3.07}, "lowest_mixture_of_other_formulas": [{"formula": "LiVO(PO4)", "space_group": "Pnma", "share_of_atoms": 0.727, "formation_energy_eV_per_atom": -2.584, "structure_is_from": "the Materials Project"}, {"formula": "VO2", "space_group": "P2_1/c", "share_of_atoms": 0.273, "formation_energy_eV_per_atom": -2.465, "structure_is_from": "our own calculations"}], "energy_above_that_mixture_meV_per_atom": 65}, "notes_on_the_results": {"notes": ["Through its 5 O, Li shares edges with 3 V, and corners with 3 V and 2 P. Through its 6 O, V1 shares edges with 2 Li and 2 V, and corners with 1 Li, 1 V (V–O–V 156°) and 3 P. Through its 6 O, V2 shares edges with 1 Li and 2 V, and corners with 2 Li, 1 V (V–O–V 156°) and 3 P. Through its 4 O, P shares corners with 2 Li and 6 V.", "No other structure of this formula was found to lie lower.", "The magnetic order is undecided, since the lowest states are too close to rank with confidence.", "The gap depends on the order: in r²SCAN+U and on the same k-points, another state, with opposed spins and no net moment, has a gap that is 0.13 eV wider.", "Occupations of the d shells' natural orbitals, out of 1 for each spin, with U = 1 eV on V: V1, majority 0.98, 0.36, 0.30, 0.26, 0.24 and minority 0.30, 0.25, 0.20, 0.17, 0.08; V2, majority 0.97, 0.35, 0.32, 0.26, 0.22 and minority 0.30, 0.24, 0.21, 0.19, 0.10.", "The electrons with a U may settle in several states, and this is the lowest that a search found in this cell.", "The band gap is indirect, from the zone-boundary point k = (0.5, 0, 0) to a point near k = (0.5, 0.33, 0). At their nearest, the two edges' k-points lie 0.21 Å⁻¹ apart. Both edges of the gap belong to the majority spin. The least direct gap within one spin lies at the zone-boundary point k = (0.5, 0, 0). Here k is in the reciprocal axes of the conventional cell."]}, "run_times": {"relaxation_and_ground_state": ["The learned potential PET-OMat, first guess at the structure, which DFT may not use (22 atoms): 12 s on 4 vCPUs (AMD EPYC).", "r²SCAN+U single point, 14 runs (22 atoms): from 13 s (24 k-points, light settings) to 61 s (48 k-points, spin-polarised) on 4 vCPUs (Intel Xeon), summing to 8.2 min.", "r²SCAN+U single point, 17 runs (spin-polarised): from 12 s (44 atoms, 12 k-points, light settings) to 5.0 min (88 atoms, 56 k-points) on 16 vCPUs (Intel Xeon), summing to 11 min.", "r²SCAN+U search for the lowest filling of the orbitals, 2 runs (22 atoms, 12 k-points, spin-polarised, light settings): 39 to 66 s each on 4 vCPUs (Intel Xeon).", "r²SCAN+U relaxation, 2 runs (spin-polarised): 74 s (22 atoms, 84 k-points, 9 steps) and 3.3 min (88 atoms, 12 k-points, 7 steps) on 16 vCPUs (Intel Xeon).", "r²SCAN+U single point with band energies, 2 runs (22 atoms, 224 k-points, spin-polarised): 40 s (bands at 14 k-points) and 93 s (bands at 124 k-points) on 16 vCPUs (Intel Xeon).", "Together these used 5.5 vCPU-hours."]}}